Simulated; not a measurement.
{"step": "CuI* → Cu* + I*", "covered_by": "C2H5*, 9 in the cell, or 6.2 a nm²", "face": "θ-CuAl₂(001)", "about": "Part of a network of reactions for the thermal atomic layer deposition of CuAl2 on itself. The slab was cut from the crystal at rev-vdW-DF2's lattice (a = 6.044, c = 4.870 Å), and is 7.1 Å thick, with its lowest 55% of atoms held and Al outermost. In rev-vdW-DF2 it had the lowest surface energy of 29 endings of 9 low-index faces that aren't polar, each in its smallest cell, at chemical potentials midway between those of the film's equilibria with its two neighbouring solids. In rev-vdW-DF2's tests of this slab with Cl, CO and an adatom, a finer k-mesh than the energies' moved an energy of adsorption by up to 0.07 eV (5.8%), a wider cell (where the site was the same) by 0.02 eV (1.8%), and more held layers by 0.10 eV (8.0%), where the percentages are of those energies' mean size. The film is taken to be this form of the crystal, though it may grow in another, or be amorphous.", "method": "Plane-wave PAW DFT in our DFT code. rev-vdW-DF2 made the structures and vibrations, from starts that learned potentials proposed, and r²SCAN+rVV10, optB88-vdW and RPBE are single points on those structures. optB88-vdW is close kin to rev-vdW-DF2, so their agreement shows little. RPBE has no dispersion, so it binds large fragments too weakly, to the slab and to each other. A star marks what is adsorbed. Energies are electronic, with no zero-point energy unless they say so. PET-MAD ran with D3 dispersion. The slab is Al64Cu24, with its lowest 48 atoms held, in a cell of 1.46 nm² by 25 Å, with a dipole correction. Its k-mesh is 3×3 for structures and 3×3 for energies, which are extrapolated from a Gaussian smearing of 0.2 eV. Each energy had a search for lower electronic states. rev-vdW-DF2's also tested for a magnet, and the other methods have spin only where it found one. In a bond or a structure the slab's atoms are marked (s) and the layer's (l), and z is from the slab's highest atom under the layer alone. Atoms count as bonded within 1.22 times the sum of their covalent radii plus 0.1 Å, and hollows of different stacking aren't told apart. Wavenumbers are with the slab held still, so by the reduced mass the stretch of a bond to one of its atoms is too low, by up to about half where that atom is much the lighter. The layer is held still too, so the stretch of a heavy atom's bond to one of its light atoms can be several times too low. The layer's copies are spectators, and whatever the equation names is added to them. Every structure has that same count, which stay whole on the slab but are arranged anew, and its energy is taken against the layer alone, as its own search arranged it, which needn't be the lowest way. What is added can squeeze the spectators into the rest of a small cell, which can cost more than on a wide face at this coverage. Only a metal atom that is added, bare or in a complex, may bond to spectators, and not if one of its ligands is their like. Any other bond to one counts as another species, and so as another step. Whether such a layer would form, or last at a process's temperature, isn't tested here. Each reactant and product is at its lowest found, in a cell of its own with the whole layer. But CuI* was sought by landing the free molecule, so a lower form may lie behind a barrier. A path may pass through such a form, and the values still count from the given one.", "the_layer_alone_in_rev-vdW-DF2": {"copies_by_their_bonds": {"C to 1 Al": 9}, "it_rebuilds_the_face": "It moves atoms of the slab by up to about 0.8 Å."}, "search": "The learned potential PET-MAD began 18 scans and 40 guesses with the bonds half made, tried tops in 96 further arrangements of the spectators, and refined the lowest. DFT tried 3 of its lowest paths, and a lower one may exist. Moves between sites, of the spectators too, are taken to be faster than the step.", "known_errors": ["Against 15 barriers of small molecules on Ru, Rh, Ir and NiAl, derived from measurements (three are those of functionals that match molecular beams, one of them RPBE), the mean absolute error was 0.41 eV (46% of the mean size) in rev-vdW-DF2, 0.50 (55%) in r²SCAN+rVV10, 0.35 (39%) in optB88-vdW and 0.16 (18%) in RPBE. On average rev-vdW-DF2 put the 7 from the gas 0.56 eV (77%) too low, the 5 splittings on the surface 0.29 eV (31%) too low and the 3 recombinations 0.28 eV (22%) too high. In rev-vdW-DF2, 29 differences between them of over 0.2 eV (0.87 on average) were 58% off, and 86% had the right sign. So rev-vdW-DF2 missed our pass mark (0.2 eV and 25%, with differences under 50% off and 85% right in sign). RPBE met it. Trends between faces are barely tested. No measured case had a halogen, a precursor or a large ligand, or was on Mo or a silicide.", "In all 26 whole reactions that were checked against tabulated enthalpies (of metal halides, carbonyls and RuO₄), all four methods put the way from the gaseous precursor to the film too far uphill, by a mean 1.6 to 1.9 eV a molecule (47% to 57% of the mean size). Their spread doesn't show this error, and how it's shared among the steps is unknown.", "That check is of clean faces. Among spectators only two values were checked, water's binding among O on Ru and CO's barrier to burning among O on Rh (with 0.44 of a layer, against the measured 0.5), and the mean absolute error was 0.18 eV (20% of the mean size) in rev-vdW-DF2, 0.33 (37%) in r²SCAN+rVV10, 0.18 (21%) in optB88-vdW and 0.27 (30%) in RPBE. These are too few for a pass.", "A lower arrangement may exist. A fragment that is no step's reactant has seldom had such a start.", "Of 161 random states and tops on covered faces, a search twice as long from another seed found one lower by over 0.1 eV for 29 (18%), by 1.12 eV at most, and only a higher one for 25. It found one for 1 of the 2 that had none.", "In 14 random cases with no spin in the narrower cells, VASP's r²SCAN+rVV10 gave the saddles' heights over their two ends within 0.008 eV of this program's on average (1.0% of their mean size), and 0.04 eV at worst."], "outcome": "The top is a saddle that was converged on DFT's forces, with a negative curvature along its mode. DFT relaxations from its two sides gave the structures before and after it. Those could stop at 0.05 eV/Å, so either may be a shelf and no true minimum.", "top_above_the_reactants_eV": {"covered": {"rev-vdW-DF2": 0.68, "r²SCAN+rVV10": 0.73, "optB88-vdW": 0.67, "RPBE": 0.69, "range": "0.06 eV, 9% of their mean size (0.06 eV without RPBE)"}, "clean": {"rev-vdW-DF2": 0.31, "r²SCAN+rVV10": 0.12, "optB88-vdW": 0.28, "RPBE": 0.42}}, "top_above_the_free_molecule_eV": {"covered": {"rev-vdW-DF2": -1.87, "r²SCAN+rVV10": -2.24, "optB88-vdW": -1.86, "RPBE": -0.53, "range": "1.71 eV, 105% of their mean size (0.38 eV without RPBE)", "signs": "agree"}, "clean": {"rev-vdW-DF2": -2.88, "r²SCAN+rVV10": -3.39, "optB88-vdW": -2.9, "RPBE": -2.13}}, "top_above_the_products_eV": {"covered": {"rev-vdW-DF2": 0.78, "r²SCAN+rVV10": 0.93, "optB88-vdW": 0.8, "RPBE": 0.7, "range": "0.23 eV, 29% of their mean size (0.15 eV without RPBE)"}, "clean": {"rev-vdW-DF2": 0.1, "r²SCAN+rVV10": 0.11, "optB88-vdW": 0.08, "RPBE": 0.08}}, "reaction_energy_eV": {"covered": {"rev-vdW-DF2": -0.1, "r²SCAN+rVV10": -0.19, "optB88-vdW": -0.13, "RPBE": -0.01, "range": "0.18 eV, 167% of their mean size (0.09 eV without RPBE)", "signs": "too near zero to tell"}, "clean": {"rev-vdW-DF2": 0.22, "r²SCAN+rVV10": 0.01, "optB88-vdW": 0.21, "RPBE": 0.34}}, "rise_of_the_top_from_the_clean_face_eV": {"rev-vdW-DF2": 1.01, "r²SCAN+rVV10": 1.15, "optB88-vdW": 1.04, "RPBE": 1.6, "range": "0.59 eV, 49% of their mean size (0.14 eV without RPBE)", "signs": "agree"}, "entrance": "PET-MAD pressed the molecule through the layer onto the slab and lifted it off in several ways, and DFT relaxed only the highest point of the lowest one or two, with the height of its centre held and springs that keep its bonds from stretching far, which can raise it. A point whose layer then moved by over 0.8 Å is passed over, so the easiest way in may be lower. It lay 3.0 Å from the slab, and at -0.04 eV against the free molecule in rev-vdW-DF2. So no clear barrier over the gas was seen, but the potential may hide one further in. The layer moved by up to 0.6 Å in that relaxation, so a point further in may lie higher.", "rates": {"about": "By transition-state theory, at kT/h over the highest in free energy of the top and the two sides, with no tunnelling, diffusion or count of equivalent paths. Where two fragments meet, a constant is per site, and is to be multiplied by both coverages. The adsorbate's atoms vibrate harmonically on a rigid slab, with imaginary modes and those under 50 cm⁻¹ raised to that, which understates the entropy of what is loosely bound. They leave out the layer's own vibrations and the entropy of its arrangements.", "°C": [200, 300, 400], "forward": {"rev-vdW-DF2_zero_point_change_to_the_top_eV": 0.0, "rev-vdW-DF2_prefactor_over_the_top_at_300_°C_per_s": "1.1e+12", "log10_rate_constant_per_s": {"rev-vdW-DF2": [4.8, 6.1, 7.0], "r²SCAN+rVV10": [4.3, 5.7, 6.6], "optB88-vdW": [4.9, 6.2, 7.0], "RPBE": [4.7, 6.0, 6.9], "range": [0.6, 0.5, 0.4], "range_without_RPBE": [0.6, 0.5, 0.4]}}, "backward": {"rev-vdW-DF2_zero_point_change_to_the_top_eV": -0.01, "rev-vdW-DF2_prefactor_over_the_top_at_300_°C_per_s": "3.0e+12", "log10_rate_constant_per_s": {"rev-vdW-DF2": [4.2, 5.7, 6.7], "r²SCAN+rVV10": [2.7, 4.4, 5.6], "optB88-vdW": [4.0, 5.5, 6.6], "RPBE": [5.1, 6.4, 7.3], "range": [2.4, 2.0, 1.7], "range_without_RPBE": [1.5, 1.3, 1.1]}}, "from_the_gas": {"about": "Of an ideal gas that is trapped at every collision, and then either leaves or takes this step, on 15 sites a nm². It assumes a free way to where the path begins, which may be a ready hole in the layer, so the real chance may be orders of magnitude lower.", "collisions_per_site_and_s_at_10_Pa": [5900.0, 5300.0, 4900.0], "log10_chance_per_collision_if_the_way_in_is_free": {"rev-vdW-DF2": [0.0, 0.0, 0.0], "r²SCAN+rVV10": [0.0, 0.0, 0.0], "optB88-vdW": [0.0, 0.0, 0.0], "RPBE": [0.0, -0.2, -0.6], "range": [0.0, 0.2, 0.6], "range_without_RPBE": [0.0, 0.0, 0.0]}}}, "in_rev-vdW-DF2": {"apart": {"CuI*": "Cu to 4 Al and 1 Cu", "Cu*": "Cu to 7 Al and 2 Cu", "I*": "I to 2 Al"}, "along_the_path": {"before": {"eV_against_the_top_on_the_structures_mesh": -0.01, "parting_Cu1–I2_Å": 2.87, "bonded": "Cu to 4 Al and 2 Cu; I to 1 Al"}, "top": {"eV_against_the_top_on_the_structures_mesh": 0.0, "parting_Cu1–I2_Å": 3.11, "bonded": "Cu to 4 Al and 2 Cu; I to 1 Al"}, "after": {"eV_against_the_top_on_the_structures_mesh": -0.82, "parting_Cu1–I2_Å": 4.79, "bonded": "Cu to 7 Al and 1 Cu; I to 2 Al"}}, "at_the_top": {"bonds_to_the_slab_Å": {"Cu1–Al(s)": [2.35, 2.38, 2.48, 2.62], "Cu1–Cu(s)": [2.51, 2.56], "I2–Al(s)": [2.77]}, "bader_charge_e": -1.56, "bader_charges_e": {"Cu1": -1.0, "I2": -0.55}, "work_function_eV": {"the_layer_alone": 4.26, "with_it": 4.39}, "wavenumbers_cm-1": "50 58 86 101 165 197", "to_the_nearest_spectators_Å": ["I2–H(l) 2.91", "I2–H(l) 3.00", "I2–H(l) 3.01"], "structure_Å": "Cu1 0.00 0.00 -0.21; I2 -2.26 -0.23 1.92; Al(s) 0.36 -0.21 -2.80; Cu(s) -1.74 -1.15 -1.61; Cu(s) 1.18 1.89 -1.46; Al(s) -1.53 1.73 -0.79; Al(s) 0.31 -2.30 -0.57; Al(s) 2.46 0.13 0.06; Al(s) -3.73 -0.19 -0.44; H(l) 0.41 0.63 2.73; H(l) -5.15 0.55 2.04; H(l) -4.02 2.21 2.12"}}, "doubts": ["Some of these results are doubtful; see the notes after them."], "notes_on_the_results": {"doubts": ["CuI*, with the layer, moves an atom of the slab by about 0.92 Å, so it doesn't simply lie on the face as that was cut.", "Cu*, with the layer, moves an atom of the slab by about 1.55 Å, so it doesn't simply lie on the face as that was cut.", "Cu* has an atom of Cu sunk below the slab's outer ones, and lies 0.25 eV in rev-vdW-DF2 under its lowest pose without that. Sites under a face weren't sought, so another face's or fragment's may have been missed.", "Cu* on the clean face moves distant atoms of the slab by up to 0.63 Å, so its energy may include a change of the face itself.", "I*, with the layer, moves an atom of the slab by about 0.96 Å, so it doesn't simply lie on the face as that was cut.", "On a rigid slab the saddle has no imaginary mode, so its lowest one is left out of the rates.", "The top, with the layer, moves an atom of the slab by about 1.21 Å, so it doesn't simply lie on the face as that was cut.", "The clean face's top moves distant atoms of the slab by up to 0.51 Å, so its energy may include a change of the face itself."]}, "run_times": ["a search for a fragment's layers with the learned potential PET-MAD (200 atoms): 8,650 s on 16 vCPUs (AMD EPYC).", "anneals by molecular dynamics, and relaxations with a learned potential, and not DFT (151 atoms): 154 s on one shared H100.", "relaxations with a learned potential, and not DFT (151 atoms): 1 s on one shared H100.", "rev-vdW-DF2 relaxation of a slab in our DFT code, 5 runs (151 atoms): 136 to 396 s each on 16 vCPUs (AMD EPYC).", "rev-vdW-DF2 single point on a slab in our DFT code, with a search for lower electronic states, 3 runs (151 to 153 atoms): 60 to 400 s each on 16 vCPUs (AMD EPYC).", "a search for a fragment's poses with the learned potential PET-MAD (90 atoms): 258 s on 16 vCPUs (AMD EPYC).", "a search for a step's saddles with the learned potential PET-MAD, 2 runs (90 to 153 atoms): 556 to 1,768 s each on 16 vCPUs (AMD EPYC).", "a search for a fragment's poses among spectators with the learned potential PET-MAD (153 atoms): 3,434 s on 16 vCPUs (AMD EPYC).", "rev-vdW-DF2 search for a saddle and its ends in our DFT code, with the learned potential PET-MAD choosing the steps (153 atoms): 755 s on 32 vCPUs (AMD EPYC).", "r²SCAN+rVV10 single point on a slab in our DFT code, with a search for lower electronic states, 2 runs (151 to 153 atoms): 179 to 216 s each on 16 vCPUs (AMD EPYC, Intel Xeon).", "optB88-vdW single point on a slab in our DFT code, with a search for lower electronic states, 2 runs (151 to 153 atoms): 54 to 71 s each on 16 vCPUs (AMD EPYC).", "RPBE single point on a slab in our DFT code, with a search for lower electronic states, 2 runs (151 to 153 atoms): 43 to 45 s each on 16 vCPUs (AMD EPYC).", "rev-vdW-DF2 force constants of an adsorbate by finite differences in our DFT code (153 atoms): 304 s on 16 vCPUs (AMD EPYC)."]}